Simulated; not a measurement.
{"formula": "YInTeS", "space_group": "R3m", "property": "Raman spectrum", "method": {"name": "harmonic modes at Γ, from force constants by displacements in r²SCAN+rVV10, and Born charges and Raman tensors by perturbation theory in r²SCAN, with Placzek's formula for a powder's areas at 532 nm and 300 K, off resonance", "program": "The DFT code, with our own scripts for the modes, their symmetries and their areas", "known_error": "In our tests on 40 insulators, half of 110 measured Raman lines were met within 1.4%, and nine in ten within 7%; the line of largest area was the one that is measured strongest in 8 of 10 crystals (whose spectra we took from memory), and no efficiency was set against a measured one."}, "notes": ["Strongest means of largest area. Widths aren't calculated, and a narrow line may stand taller.", "Only a few kinds of bond are examined in naming a mode's motion, so it may also stretch others.", "Stability away from Γ wasn't calculated.", "The values leave out spin–orbit coupling.", "The remaining notes are on the crystal's structure and ground state.", "Without spin–orbit coupling, a narrow gap in r²SCAN+rVV10 of a compound of Sb, Te, Hg or Tl can be too wide as well as too narrow."], "caution": "Some of these results are doubtful; see the notes after them.", "values": {"lines_allowed_by_symmetry": 6, "strongest_line_cm-1": 146, "strongest_line_percent_of_area": 39, "strongest_line_efficiency_1e-9_per_cm_per_sr": 7400, "total_efficiency_1e-9_per_cm_per_sr": 19000, "lines": [{"frequency_cm-1": 57, "symmetry": "E", "area_percent_of_strongest": 48, "kinetic_energy_and_motion": "In 65%, Y 22%"}, {"frequency_cm-1": 96, "symmetry": "A1", "area_percent_of_strongest": 70, "kinetic_energy_and_motion": "In 65%, Te 21%"}, {"frequency_cm-1": 102, "symmetry": "E", "area_percent_of_strongest": 24, "kinetic_energy_and_motion": "Te 59%, Y 31%"}, {"frequency_cm-1": 146, "symmetry": "A1", "area_percent_of_strongest": 100, "kinetic_energy_and_motion": "Y 48%, Te 41%"}, {"frequency_cm-1": 216, "symmetry": "A1", "area_percent_of_strongest": 4, "kinetic_energy_and_motion": "S 70%, Y 25%; stretches Y–S"}, {"frequency_cm-1": 231, "symmetry": "E", "area_percent_of_strongest": 13, "kinetic_energy_and_motion": "S 77%, Y 22%; stretches Y–S"}], "optical_modes_by_where_symmetry_allows_them": {"Raman and infrared": "3A1 + 3E"}, "mean_electronic_permittivity": 9.31}, "structure": {"cell": {"a": 4.193, "c": 23.434}, "sites": [["Y", "3a", 0, 0, 0], ["In", "3a", 0, 0, 0.1602], ["Te", "3a", 0, 0, 0.5811], ["S", "3a", 0, 0, 0.3842]], "relaxed_in": "r²SCAN+rVV10", "starting_structure": "a calculated one from the Alexandria database"}, "ground_state": {"method": "r²SCAN+rVV10", "program": "dft", "energy_above_hull_meV_per_atom": 113, "magnetic_order": "none"}, "notes_on_the_results": {"notes": ["The line at 96 cm⁻¹ is 70% as strong as the strongest, so the calculation's error could make them change places.", "In the vibration at 146 cm⁻¹, with the largest move of an atom taken as 0.1 Å, the first-order changes of length include +0.11 Å for Y–Te (3.14 Å long).", "With a least direct gap of only 1.91 eV in r²SCAN+rVV10, the Raman strengths are rough, and in our test a gap of 1.2 eV gave ZnO the wrong strongest line. They grow fast as a gap narrows, so any error in the gap shows in them, and a laser of 2.33 eV that is near the real gap, or above it, gives other strengths, by resonance.", "Polar modes are given at their transverse frequencies, with only the Raman area that is scattered within about 15 cm⁻¹ of those. Their longitudinal and oblique waves scatter at other frequencies, up to 283 cm⁻¹, and are left out of the lines, the total and the shares."]}, "run_times": {"this_property": ["r²SCAN+rVV10 finite-difference Γ-point phonons with their ground state (4 atoms, 196 k-points): 19 s on 16 vCPUs (Intel Xeon).", "r²SCAN DFPT permittivity and Born charges with their ground state (4 atoms, 196 k-points, further k-points of its own for the field's response): 49 s on 4 vCPUs (Intel Xeon).", "r²SCAN DFPT Raman tensors and χ⁽²⁾ with their ground state (4 atoms, 6×6×6 k-mesh, 10×10×10 k-mesh for the density and further k-points of its own for the field's response): 2.1 min on 16 vCPUs (Intel Xeon).", "Together these used 42 vCPU-minutes."]}}